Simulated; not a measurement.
{"title": "Infrared bands before and after a step. GeH₄(g) → GeH₃* + H*, at two neighbouring top atoms (bare Si and bare Si) on otherwise H-covered Si(111)", "sort": "dissociative adsorption", "process": "epitaxy on Si from the vapour, or its doping, pretreatment or contamination", "equation": "GeH₄(g) → GeH₃* + H*", "surface": "H-covered Si(111): unreconstructed. Each dangling bond bears H, except at the reacting site. The site is two neighbouring top atoms (Si and Si), which are bare. What it costs to uncover a site isn't counted. In the equation, * marks a group on the surface.", "molecules": ["germane"], "series": [{"series": "dissociative adsorption, as the face changes (reaction: GeH₄(g) → GeH₃* + H*; crystal: Si; cover of the other sites: H)", "what_changes": "the face", "here": "(111), at two neighbouring top atoms (bare Si and bare Si)"}, {"series": "dissociative adsorption, as the reaction changes (crystal: Si; face: (111); cover of the other sites: H; at two neighbouring top atoms (bare Si and bare Si))", "what_changes": "the reaction", "here": "GeH₄(g) → GeH₃* + H*"}], "method": {"structures": "The slab has 8 atomic layers, and was built at the bulk's r²SCAN+rVV10 lattice constants. Its lowest two layers are held, as is the underside's ending of H. The top's reconstruction and cover were chosen, and weren't tested against others. A learned potential (or in a few steps a rule) proposed the step's product, and r²SCAN+rVV10 in our DFT code relaxed it and the surface before the step. Lower forms may exist. The periodic cell is 11.53 by 11.53 Å at 120°, with about 10 Å of vacuum along z. For this record each method relaxed all but the 27 held atoms again, in that same cell, by our quasi-Newton optimiser on VASP's forces, to 0.015 eV/Å unless a doubt says otherwise.", "dft": "Plane-wave PAW DFT in VASP 6.6.1, with a cutoff of 520 eV, a 2×2 mesh of k-points shifted from Γ by 0.5 and 0.5 of a step, Gaussian smearing of 0.02 eV, a dipole correction, and no spin unless a note says so. A value is r²SCAN+rVV10's unless it names another method.", "vibrations": "Each method's force constants are from central differences of its forces, at ±0.03 Å, or ±0.015 Å for an H on C, N, O, F or another H. Only the atoms whose positions are listed move: the added and the reacting groups, some other groups whose bond to H the step stretches, shortens or turns, and some of the atoms that hold them. The others are held in place, and atoms that a translation of the slab relates share their constants.", "bands": "A band gathers nearby modes with one assignment, and gives their summed intensity and their mean wavenumber, weighted by the intensities of r²SCAN+rVV10's modes. Another method's modes, and those with every moving H replaced by D, are matched by overlap, and left out where that is poor. Modes under 300 cm⁻¹ aren't given, nor the slab's own, nor most that are dark because like groups move out of phase. A band's coupling is the kinetic energy that the held neighbours would have as free masses, as a share of its own. It's stated from 4%, where the band is less sure, and the band is left out from 8%, or from 30% for a ligand's own motion. Some that are given still lie among the slab's own phonons, and would mix with them.", "assignments": "Our code makes the assignments, by each bond's share of the potential energy and the bends' kinetic energies. Shares are rough for bends, and for bonds in a ring or a bridge, so a name with a share under half is unsure too. “On” lists a group's bonded neighbours, and a dash says nothing of a bond's order. Symmetric and antisymmetric compare a bridge's bonds to like atoms, and otherwise the like bonds of the atom that is named first. A force constant is the Cartesian one between the bond's two atoms, along the bond, and not a valence one.", "intensities": "An intensity is the usual double-harmonic one, per mole of cells, for only the named directions of the field. The normal one is from the slope of the whole cell's dipole, so it includes the slab's screening, and is that for a field in the vacuum. That slope is found from the forces in fields of ±0.1 V/Å. The in-plane one sums both directions, from PBEsol's Born charges by perturbation theory, with no dipole correction. These are rough on so few k-points, and what their sum misses zero by is taken off the slab's own heavy atoms. ", "anharmonicity": "“With anharmonicity” is an estimate for stretches of H, which takes each bond as a Morse oscillator whose exponent is from DFT's forces at ±0.06 Å, with one exponent for all of a carbon's H. It's rough for hydrogen-bonded groups."}, "known_errors": ["Against 31 measured bands of groups on semiconductors, r²SCAN+rVV10's wavenumbers (with anharmonicity for stretches of H, and otherwise harmonic) are a median 0.6% off, or 12 cm⁻¹, with 12 too high. 30 are within 6%, and the worst is 7% off. Of 23 differences of 20 cm⁻¹ or more between like bands, 23 have the right sign, and their median error is 30%. That passed our marks, which were a median of 2.5%, nine in ten within 6%, four signs in five, and differences to 50%.", "Intensities weren't checked on surfaces. In 21 measured bands of 8 small gases, r²SCAN+rVV10's are a median 18% off, and lie between 0.7 and 1.6 times the measured ones, which are themselves unsure by 10 to 20%.", "The former's intensities of over 10 km/mol changed by a median of under 1% (at most 87%).", "The former's intensities of over 10 km/mol changed by a median 3% (at most 25%).", "Wavenumbers are unscaled, and are for this one structure at rest, with its periodic images moving in phase. Overtones, Fermi resonances, line widths, temperature, other conformers and sites, and coupling to groups that are held are all left out."], "after_the_step": {"moving_atoms": "GeSi₂H₄", "modes_given": "12 of 21", "bands": [{"assignment": "Si–H stretch of SiH on three Si", "at": "Si1", "modes": 1, "harmonic_per_cm": {"r²SCAN+rVV10": 2149, "rev-vdW-DF2": 2071}, "with_anharmonicity_per_cm": 2070, "harmonic_with_D_per_cm": 1545, "bond_Å": {"r²SCAN+rVV10": 1.495, "rev-vdW-DF2": 1.508, "PBEsol": 1.509}, "force_constant_eV_per_Å2": 15.8}, {"assignment": "antisymmetric Ge–H stretch of GeH₃ on Si", "at": "Ge89", "modes": 2, "harmonic_per_cm": {"r²SCAN+rVV10": 2139, "rev-vdW-DF2": 2063}, "with_anharmonicity_per_cm": 2061, "harmonic_with_D_per_cm": 1525, "normal_intensity_km_per_mol": {"r²SCAN+rVV10": 2.1, "rev-vdW-DF2": 3.0}, "bond_Å": {"r²SCAN+rVV10": 1.53, "rev-vdW-DF2": 1.542, "PBEsol": 1.536}, "force_constant_eV_per_Å2": 15.6}, {"assignment": "symmetric Ge–H stretch of GeH₃ on Si", "at": "Ge89", "modes": 1, "harmonic_per_cm": {"r²SCAN+rVV10": 2121, "rev-vdW-DF2": 2041, "PBEsol": 2064}, "with_anharmonicity_per_cm": 2044, "harmonic_with_D_per_cm": 1504, "normal_intensity_km_per_mol": {"r²SCAN+rVV10": 31, "rev-vdW-DF2": 29, "PBEsol": 27}, "in_plane_intensity_km_per_mol": {"PBEsol": 1.2}, "bond_Å": {"r²SCAN+rVV10": 1.53, "rev-vdW-DF2": 1.542, "PBEsol": 1.536}, "force_constant_eV_per_Å2": 15.6}, {"assignment": "antisymmetric deformation of GeH₃ on Si", "at": "Ge89", "modes": 2, "harmonic_per_cm": {"r²SCAN+rVV10": 877, "rev-vdW-DF2": 848, "PBEsol": 841}, "harmonic_with_D_per_cm": 624, "normal_intensity_km_per_mol": {"r²SCAN+rVV10": 0.0, "rev-vdW-DF2": 0.0, "PBEsol": 0.0}}, {"assignment": "umbrella of GeH₃ on Si", "at": "Ge89", "modes": 1, "harmonic_per_cm": {"r²SCAN+rVV10": 776, "rev-vdW-DF2": 748, "PBEsol": 734}, "harmonic_with_D_per_cm": 557, "in_plane_intensity_km_per_mol": {"PBEsol": 0.4}}, {"assignment": "bend of SiH on three Si", "at": "Si1", "modes": 2, "harmonic_per_cm": {"r²SCAN+rVV10": 629, "rev-vdW-DF2": 606, "PBEsol": 591}, "harmonic_with_D_per_cm": 469, "normal_intensity_km_per_mol": {"r²SCAN+rVV10": 0.1, "rev-vdW-DF2": 0.1, "PBEsol": 0.1}}, {"assignment": "rock of GeH₃ on Si", "at": "Ge89", "share_percent": 74, "mixed_with": "motion of the slab's own bonds (24%)", "coupling_percent": 4, "modes": 2, "harmonic_per_cm": {"r²SCAN+rVV10": 472, "rev-vdW-DF2": 458, "PBEsol": 452}, "normal_intensity_km_per_mol": {"r²SCAN+rVV10": 0.0, "rev-vdW-DF2": 0.0, "PBEsol": 0.0}}, {"assignment": "Si–Ge stretch of GeH₃ on Si", "at": "Ge89", "share_percent": 69, "mixed_with": "motion of the slab's own bonds (31%)", "coupling_percent": 8, "modes": 1, "harmonic_per_cm": {"r²SCAN+rVV10": 405, "rev-vdW-DF2": 391, "PBEsol": 395}, "harmonic_with_D_per_cm": 405, "normal_intensity_km_per_mol": {"r²SCAN+rVV10": 0.1, "rev-vdW-DF2": 0.1, "PBEsol": 0.1}, "in_plane_intensity_km_per_mol": {"PBEsol": 0.0}, "bond_Å": {"r²SCAN+rVV10": 2.379, "rev-vdW-DF2": 2.394, "PBEsol": 2.38}, "force_constant_eV_per_Å2": 8.4}], "agreement": "rev-vdW-DF2's wavenumbers lie a mean 3.5% below r²SCAN+rVV10's, and it agrees on the order of 5 of 5 pairs of bands 20 to 200 cm⁻¹ apart. PBEsol's wavenumbers lie a mean 4.2% below r²SCAN+rVV10's, and it agrees on the order of 4 of 4 pairs of bands 20 to 200 cm⁻¹ apart.", "positions_Å": "Si1 0.00 2.21 16.40; Si5 1.92 5.54 16.41; Ge89 1.90 5.52 18.79; H90 0.00 2.20 17.89; H91 1.66 6.93 19.34; H92 0.79 4.60 19.31; H93 3.24 5.01 19.33"}, "difference_spectrum": {"about": "r²SCAN+rVV10's harmonic spectrum of the moving groups alone, after the step less before, for a field along the normal, with Gaussian lines 20 cm⁻¹ wide at half height. These are its largest peaks above 950 cm⁻¹ that come from the bands given, each as the km/mol of one line of the same height. A band that only shifts makes a loss beside a gain, though one of the two can be too low or too weak to be listed. Gases aren't included. Nor are any groups that were held, whose intensities can change by as much or more, as an adsorbate screens or turns them.", "peaks": [{"per_cm": 2148, "mostly": "Si–H stretch of SiH on three Si"}, {"per_cm": 2121, "gain": 31, "mostly": "symmetric Ge–H stretch of GeH₃ on Si"}]}, "notes": ["No bands were calculated before the step, where the reacting site has only bare atoms."], "run_times": ["r²SCAN+rVV10 relaxation in VASP, after a rough warm-up in PBEsol (93 atoms): 1,011 s on 32 vCPUs (AMD EPYC).", "r²SCAN+rVV10 force constants and dipole derivatives by finite differences in VASP, after a rough warm-up in PBEsol, 2 runs (93 atoms): 5,329 to 7,760 s each on 32 vCPUs (AMD EPYC).", "r²SCAN+rVV10 forces in two fields along the normal in VASP, after a rough warm-up in PBEsol (93 atoms): 2,683 s on 32 vCPUs (AMD EPYC).", "rev-vdW-DF2 relaxation in VASP, after a rough warm-up in PBEsol (93 atoms): 1,422 s on 16 vCPUs (AMD EPYC).", "rev-vdW-DF2 force constants and dipole derivatives by finite differences in VASP, after a rough warm-up in PBEsol (93 atoms): 10,407 s on 16 vCPUs (AMD EPYC).", "rev-vdW-DF2 forces in two fields along the normal in VASP, after a rough warm-up in PBEsol (93 atoms): 786 s on 16 vCPUs (AMD EPYC).", "PBEsol relaxation in VASP, after a rough warm-up in PBEsol (93 atoms): 377 s on 16 vCPUs (AMD EPYC).", "PBEsol force constants and dipole derivatives by finite differences in VASP, after a rough warm-up in PBEsol (93 atoms): 4,805 s on 16 vCPUs (AMD EPYC).", "PBEsol Born charges by perturbation theory in VASP, after a rough warm-up in PBEsol (93 atoms): 3,189 s on 16 vCPUs (AMD EPYC).", "PBEsol forces in two fields along the normal in VASP, after a rough warm-up in PBEsol (93 atoms): 429 s on 16 vCPUs (AMD EPYC)."]}